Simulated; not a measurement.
{"formula": "Pd4Ag", "space_group": "Immm", "property": "magnetocrystalline anisotropy and orbital moments", "method": {"name": "r²SCAN with spin–orbit coupling, in the projected form, by second variation, summed by tetrahedra", "program": "dft", "known_error": "On 20 ferromagnetic metals in our tests, given their measured structures and orders, it had the measured easy direction for 16 and the anisotropy constant within a factor of two for 10, but another order can reverse its sign. r²SCAN has no unique form for spins that can tilt. On 60 random magnets with small cells, in the DFT code but with smearing, older PAW data and coarser k-meshes, the spin–orbit part in its multicollinear form, which we trust less, differed from the projected form's by a median of 21%, and had the other sign for 6. In the projected form, second variation came within 10% of self-consistent runs for 56 of the 58 of those that had both."}, "notes": ["The anisotropy is for 0 K, and includes the dipolar energy. We haven't tested the orbital moments against measurements.", "An element's sites are numbered as they come in the structure."], "caution": "The crystal's structure or ground state is in some doubt; see the notes after the results.", "values": {"anisotropy_constant_MJ_per_m3": 1.0, "anisotropy_energy_meV_per_magnetic_atom": 0.12, "easy_axis": "a", "hard_axis": "b", "direction_is_clear_of_the_k_point_error": true, "spin_magnetisation_T": 0.16, "orbital_moments_μB": {"spins along a": {"Pd1": 0.057, "Pd2": 0.028}, "spins along c": {"Pd1": 0.048, "Pd2": 0.036}}}, "structure": {"cell": {"a": 2.789, "b": 3.939, "c": 13.995}, "sites": [["Pd", "4i", 0, 0, 0.2014], ["Pd", "4i", 0, 0, 0.3978], ["Ag", "2a", 0, 0, 0]], "relaxed_in": "r²SCAN", "starting_structure": "a calculated one from the Alexandria database"}, "ground_state": {"method": "r²SCAN", "program": "dft", "energy_above_hull_meV_per_atom": 17, "magnetic_order": "ferromagnetic", "kind_of_order_is_decided_in_this_method": false}, "notes_on_the_results": {"notes": ["Spin–orbit coupling is added to the collinear state by second variation. In r²SCAN the spin moments within atomic spheres are Pd1 0.32, Pd2 0.22 μB.", "The easiest direction is a. Spins along c cost 0.120 meV per magnetic atom more, and along b, the hardest, 0.125. The barrier between the first two is K = 1.00 MJ/m³, to within about 0.22 from the k-points and how they are summed.", "In meV per magnetic atom, the energy along c less that along a is made of +0.067 from spin–orbit coupling in second variation with smearing, +0.053 from removing the smearing and +0.000 from the dipolar fields between the atoms (without a sample's shape). Half the change in each element's spin–orbit energy is Pd +0.042, Ag −0.003. That splits what two elements cause together equally between them, and would add up to the first part if second order were exact. Here the shares add up to +0.039, which is far from it, so they are at best a rough guide to which element causes the anisotropy.", "Orbital moments are means over a site's atoms, projected on orthogonalised (Löwdin) atomic orbitals, in second variation, and positive where parallel to the atom's spin.", "The anisotropy field 2|K|/M would be 16.1 T and the hardness 7.18, but no field, magnetic hardness or energy product is given as a value where μ₀M is under 0.2 T.", "The dipolar part is summed over the spin density of the run without spin–orbit coupling. It leaves out each atom's field on itself, taking an atom to be all the points that lie nearest to it.", "In its projected form, r²SCAN sees the spin density only along the direction that is being tested, so a tilt of the spins away from that direction has no exchange field.", "The finest k-mesh has 18,225 points. The directions' energies are summed on it by tetrahedra, which have no smearing but converge more slowly with the k-mesh. The density, the spin and orbital moments and the elements' shares have a Gaussian smearing of 0.1 eV. The PAW data and the cutoff, of 462 eV, are the defaults of the DFT code.", "The remaining notes are on the crystal's structure and ground state.", "The magnetic order is undecided, since the lowest states are too close to rank with confidence. DFT often gives a metal weak moments that the real one lacks, so this one's may not be real."]}, "run_times": {"this_property": ["r²SCAN single point (5 atoms, 675 k-points, spin-polarised): 28 s on 4 vCPUs (Intel Xeon).", "NumPy and SciPy, dipolar sum over the spin density: 4 s on 4 vCPUs (Intel Xeon).", "r²SCAN single point with force-theorem magnetic anisotropy, continued from the converged state, 2 runs (5 atoms, 675 k-points, spin-polarised): 4.4 min (5,400-point k-mesh for the non-self-consistent bands) and 11 min (18,225-point k-mesh for the non-self-consistent bands) on 4 vCPUs (Intel Xeon).", "Together these used 64 vCPU-minutes."]}}